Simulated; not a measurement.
{"film": "Ir", "face": "Ir(111)", "precursor": "Ir(Me-amd)(CO)2", "co_reactants": ["SiH(CH3)3"], "abbreviations": {"HMe-amd": "N,N'-dimethylacetamidine, C4H10N2", "Me-amd": "N,N'-dimethylacetamidinate, C4H9N2"}, "about": "A calculated cycle of thermal atomic layer deposition (ALD), in growth on one face of the film itself, so it says nothing of nucleation on another material. Its values are calculated, and use a measurement only where they say so. The precursor and the process may never have been tried, and volatility wasn't calculated. * marks an adsorbed species, (g) a gas and (s) a solid. Formulas show which atoms are joined, and no multiple bonds.", "caveat": "In rev-vdW-DF2's tests of this slab with Cl, CO and an adatom, a finer k-mesh than the energies' moved an energy of adsorption by up to 0.02 eV (1.0%), a wider cell (where the site was the same) by 0.05 eV (2.3%), and more held layers by 0.06 eV (2.9%), where the percentages are of those energies' mean size.", "series": ["Thermal ALD on Ir(111) with SiH(CH3)3, in which the metal's precursor changes", "Thermal ALD on Ir(111) from Ir(Me-amd)(CO)2, in which the co-reactant changes", "Thermal ALD from Ir(Me-amd)(CO)2 and SiH(CH3)3, in which the film or its face changes"], "conditions": "Ir(Me-amd)(CO)2 at 10 Pa for 2 s, then SiH(CH3)3 at 100 Pa for 10 s, each followed by 5 s in vacuum.", "method": {"slab": "The slab was cut from the crystal at rev-vdW-DF2's lattice (a = 3.859 Å), and is 11.1 Å thick, with its lowest 67% of atoms held.", "dft": "Plane-wave PAW DFT in our DFT code. Each adsorbed fragment and each step was calculated alone on a slab about 11 to 14 Å wide. Learned potentials proposed poses and paths, and rev-vdW-DF2 gave the structures and the adsorbates' harmonic vibrations. r²SCAN+rVV10, optB88-vdW and RPBE are single points on those. optB88-vdW is close kin to rev-vdW-DF2, so their agreement shows little. RPBE has no dispersion, and can leave a molecule unbound on those structures, which acts as a false barrier to its landing, so its kinetics means little for bulky precursors.", "network": "The steps were listed by rule: the loss of each ligand, the scissions of small fragments, chosen transfers of H and of ligands, and the ways to volatile products. A step outside that list may be faster. A metal complex or silane that any of our cycles doses is taken only in the pose in which it lands, even where a step makes it on the face. Some have a form that is lower by 0.2 to about 2 eV, so such a step can be far too slow. A larger ligand breaks down only by the one or two routes that a rough search with the learned potential PET-MAD found easiest, and takes H in one order. That choice matters: for one Ru precursor, adding other cycles' carbon fragments cut the growth 7 to 600 times, and the precursor's own deposition thousands of times.", "rates": "Harmonic transition-state theory, on the adsorbates' own modes less a saddle's lowest, with those under 50 cm⁻¹ raised to that, and ideal gases with their full entropy. There's no tunnelling, and equivalent paths count once. Diffusion and a molecule's landing in its adsorbed state are assumed to have no barrier. An atom joins or leaves a solid, with no barrier, as a bare adatom. On a flat face a lone one usually lies well above the solid, so the last ligand may leave more easily at a real step or island. A metal atom can also do so with one of the face's O, as at a kink, and in a further run with one halogen. Either can give etching, which may or may not be real. Where DFT's layers of a compound film's own elements, or of Al or Zn, gather into islands, atoms also pass straight between those and the solids, which can speed etching as well as growth, though a step's values are a lone adatom's. Other atoms first have to leave theirs.", "simulation": "Our own mean-field rate equations, with 15 sites a nm² and nothing fitted to measurements, ran from the clean face for up to 100 cycles. Residues can go on building up for thousands, so even a growth that isn't marked as still changing may later fall, or stop. By-products never return, one with a metal, Si or B but no C or H leaves no faster than its vapour pressure in that functional allows (where it isn't also a reactant, and the calculated solids and 100 Pa of O2 can make it up; RPBE's is often many powers of ten above the others', and can give false etching), and the face keeps its structure. In a cycle, residues stay on top and block the face, and a solid that their chemical potentials favour is only noted. The precursor was also run by itself, on the steps that all its cycles on this face share, and once more with its metal's carbides, nitrides, oxides and phosphides free to grow and one atomic layer of the film within reach. Any carbon of its own can also become graphite, with no barrier, in a third such run, and in no other. In those three its own O, and its N except on a nitride, are crowded as its other fragments are. No other solid has a surface of its own, so the model can miss the growth of an oxide that ends a real window. The cycles ended sooner only where they repeated exactly, or were very slow to integrate. Any others are marked as still changing if their deposit varied by over 5% plus 0.005 atoms a nm² in the last 30, unless they swing. A swing's mean can depend on the time steps. Si or B that nothing takes up stays adsorbed, so its dose limits itself by assumption. Bare foreign adatoms that are under 1e-20 a site name no solid, unless the face also holds islands of them, or bare carbon chains.", "crowding": "A fragment's binding weakens as in DFT's layers of it, or of one with the same two or more atoms other than H, and steeply beyond the densest, which a small cell can make too sharp for a large ligand. Any other, and NH3, is raised by the layer's spreading pressure times its van der Waals footprint, and if it's volatile by at most its binding. Any attraction in DFT's layers is left out, unless single atoms gather into islands. A gas with a calculated vapour pressure counts as volatile above 1e-4 Pa, a sharp switch that can itself start or stop the growth. Only this cycle's own layers lend their curves, so another cycle on this face may crowd the same fragment differently. A molecule that may lie on top of the layer takes almost no room, so one that evaporates slowly can pile up past a layer. A metal complex's saddle is raised as its reactants are, and any other by the mean of its two sides. There are no hydrogen bonds between unlike species, so NH3 and H2O are hindered too much. In 5678 of our rev-vdW-DF2 calculations of a fragment or a saddle in a layer of another, made after this rule was chosen, the mean rise was 0.52 eV, and 0.80 eV by this rule, whose mean error was 0.50 eV (77% of the rises' mean size). 40% of those layers were of O, CO, Cl or F, and 75% on pure metals. A full layer can jam, since a step's products need their whole size in it, which can give a false lack of growth. Growth can be very sensitive to those sizes: making one residue 7% smaller cut one cycle's a hundredfold, and giving fragments that differ only in H their own sizes, in place of one, moved some onsets by over 200 K, in several functionals alike. The model also assumes that H crowds only H, that bare metal atoms crowd only each other, that a co-reactant's own O, N, halogen, Si, B, Al or Zn species crowd only each other (but for O beside a halide or oxide precursor), and that all the rest crowd each other. In DFT's layers those groups do crowd each other. The assumption stands in for a real layer's defects and for reactions on top of it, so the groups' amounts can add up to more than a real face holds. One further run has a single group. Where a layer was calculated in two cells, and its lone fragment binds more strongly in the wider one than in the narrower, that gain is left out, as is any smaller repulsion."}, "checks_against_measurements": ["This model missed our pass mark against published processes (70% of each outcome right, and temperatures within 50 K, better than guessing their median and 75% in order). So did an earlier version, whose cases guided its changes. It ran at its own doses, on flat faces, and is fitted to no case, but wasn't built blind to any. Growth counted, self-limited or not, at any temperature that the paper tried, unless one foreign solid stayed favoured. The figures are rev-vdW-DF2's. Its new cases are too few for a pass. Of 6 processes that grew the metal, it grew it in 3, but all of those are just old cases with one more dose. In 6 that grew an oxide or a nitride, it grew no metal, but nothing else either. For 7 precursors, its temperatures of decomposition were a mean 219 K from the published ones (42% of the absolute temperature; +162 K with its sign), or 120 K (23%; +40 K) if their carbon can become graphite, against 85 K for guessing their median. Many of the published ones are only upper bounds, and one is disputed. On the old cases, which are no test of the changes, it grew the metal in 19 of the 24 that did (RPBE in 4, and rev-vdW-DF2 in 2 if every adsorbate crowds every other), and wrongly in 3 of the 11 that didn't. It was off by 78 K (16%; +58 K) in 18 lowest reported temperatures of growth, against 47 K for guessing, and by 267 K (50%; +255 K) in 8 of decomposition, or 126 K (24%; +37 K) with graphite, against 86 K. Temperatures outside 50 to 650 °C count as those ends, and without graphite 9 of the 15 precursors didn't decompose below 650 °C. Most of the processes that grew the metal burn the ligands of Ru, Rh or Ir, and none confirms the model's growth from a chloride, or of a silicide or an aluminide.", "Against the tabulated enthalpies of 26 whole reactions of 12 precursors (halides, carbonyls and RuO₄), for each molecule of precursor, the mean absolute error was 1.57 eV (47% of the mean size) in rev-vdW-DF2, 1.59 (47%) in r²SCAN+rVV10, 1.94 (57%) in optB88-vdW and 1.76 (52%) in RPBE. Every one was too far uphill in every method, so the methods' spread doesn't show this error. VASP repeated three of them in all but RPBE, and was a further 0.05 to 0.36 eV uphill (2% to 13% of the error). In rev-vdW-DF2, 93 differences between them of over 0.3 eV (5.1 on average) were 15% off, and 95% had the right sign. So rev-vdW-DF2 missed our pass mark (0.5 eV and 15%). For 3 that burn two precursors' ligands, the mean absolute error was 5.53 eV (8.9% of the mean size) in rev-vdW-DF2, 4.46 (7.1%) in r²SCAN+rVV10, 5.67 (9.1%) in optB88-vdW and 4.88 (7.8%) in RPBE. So rev-vdW-DF2 missed our pass mark (the same).", "Against 15 barriers of small molecules on Ru, Rh, Ir and NiAl, derived from measurements (three are those of functionals that match molecular beams, one of them RPBE), the mean absolute error was 0.41 eV (46% of the mean size) in rev-vdW-DF2, 0.50 (55%) in r²SCAN+rVV10, 0.35 (39%) in optB88-vdW and 0.16 (18%) in RPBE. On average rev-vdW-DF2 put the 7 from the gas 0.56 eV (77%) too low, the 5 splittings on the surface 0.29 eV (31%) too low and the 3 recombinations 0.28 eV (22%) too high. In rev-vdW-DF2, 29 differences between them of over 0.2 eV (0.87 on average) were 58% off, and 86% had the right sign. So rev-vdW-DF2 missed our pass mark (0.2 eV and 25%, with differences under 50% off and 85% right in sign). RPBE met it. Trends between faces are barely tested. No measured case had a halogen, a precursor or a large ligand, or was on Mo or a silicide.", "Against 9 binding energies of H, O and small molecules on Ru, Rh and Ir, derived from measurements, the mean absolute error was 0.33 eV (29% of the mean size) in rev-vdW-DF2, 0.49 (43%) in r²SCAN+rVV10, 0.33 (29%) in optB88-vdW and 0.29 (25%) in RPBE. In rev-vdW-DF2, all of them were too strong. RPBE's error is mostly that of NH₃ and two alkanes, which it binds too weakly or not at all. In rev-vdW-DF2, 7 differences between them of over 0.2 eV (0.61 on average) were 25% off, and 100% had the right sign. So rev-vdW-DF2 missed our pass mark (0.2 eV and 25%, with differences under 50% off and 85% right in sign). Trends between faces are barely tested. No measured case had a halogen, a precursor or a large ligand, or was on Mo or a compound."], "this_network": {"fragments": 111, "steps": {"with a saddle": 152, "with no saddle on their lowest proposed path": 7, "with an estimated top": 11, "dropped, since a fragment of theirs falls apart by itself": 8}, "layers": 19}, "how_steps_are_given": "Each functional's list is the reaction energy and the barrier (electronic, in eV), and log10 of the rate constant per second at 200, 300 and 400 °C. All are for the bare face, and count from reactants that lie apart, so crowding changes them. A rate is the constant times each reactant's coverage, and a landing's is for one site at its dose's pressure. The bonds and the prefactor are rev-vdW-DF2's, and the prefactor goes with the electronic barrier at 300 °C. The lists of fastest steps rank only scissions, chosen transfers and desorption, and not additions or most other reverse steps, which may be faster.", "cycle": {"simulation": "rev-vdW-DF2's at 175 °C", "outcome": "unlimited growth, with solid C favoured", "its last cycle's balance for each Ir atom, to two figures, without traces but with side reactions, which an endless supply of gas can make huge": "Ir(Me-amd)(CO)2(g) → Ir(s) + 0.92 CH3NC(CH3)NCH2(g) + 0.13 CH3CN(g) + 0.066 HCN(g) + 2 CO(g) + 0.62 H2(g)", "doubt": "For its gases to leave at 175 °C, the model's crowding has to weaken their binding: CH3NC(CH3)NCH2's by at least 1.4 eV. On a real face they may stay, or react in another way.", "route": "One closed route along that cycle's net flows, for one unit of Ir. Others run beside it, so its net reaction needn't be the balance. On balance this route takes up no SiH(CH3)3.", "net": {"reaction": "Ir(Me-amd)(CO)2(g) → Ir(s) + CH3NC(CH3)NCH2(g) + 2 CO(g) + 1/2 H2(g)", "electronic energy, and free energy at 200, 300 and 400 °C with each gas at 1 bar, in eV": {"rev-vdW-DF2": [2.55, 0.64, 0.3, -0.04], "r²SCAN+rVV10": [2.72, 0.8, 0.46, 0.12], "optB88-vdW": [2.55, 0.63, 0.29, -0.05], "RPBE": [2.53, 0.61, 0.27, -0.07]}, "agreement": "The functionals agree on the sign at 300 °C, where they differ by up to 0.19 eV, or 58% of its mean size.", "by_other_methods": {"about": "Enthalpy at 298 K, partly from measurement. The gases and the solid's free atoms are in each method, in Gaussians, with rev-vdW-DF2's vibrations. The atoms condense by their elements' measured enthalpies of sublimation (CRC Handbook, 2000), and a compound forms from its elements in rev-vdW-DF2. It has no spin–orbit coupling, whose lowering of a heavy atom would put deposition further downhill. No rate or simulation uses it. Against the tabulated enthalpies of 12 reductions of gaseous halides and oxides by H₂, the mean absolute error was 0.46 eV (20% of the mean size) in ωB97M-V, 0.55 (23%) in ωB97M(2) and 0.35 (15%) in CCSD(T). So ωB97M-V missed our pass mark (0.5 eV and 15%). On the 26 reactions by which the slabs' methods were checked, the mean absolute error was 0.72 eV (21% of the mean size) in ωB97M-V, 0.85 (25%) in ωB97M(2) and 0.32 (9.4%) in CCSD(T). On the 3 that burn ligands, the mean absolute error was 1.68 eV (2.7% of the mean size) in ωB97M-V, 1.68 (2.7%) in ωB97M(2) and 0.32 (2.1%) in CCSD(T) (on the 1 that gave a value). No scored case had Rh or Ir.", "enthalpy_at_25_°C_eV": {"CCSD(T)": 2.01, "ωB97M-V": 1.7, "ωB97M(2)": 2.52}}}, "doses": [{"dose": "Ir(Me-amd)(CO)2", "sum": "Ir(Me-amd)(CO)2(g) → Ir(s) + CH3NC(CH3)NCH2(g) + 2 CO(g) + 1/2 H2(g)", "steps": [{"step": "Ir(Me-amd)(CO)2(g) → Ir(Me-amd)(CO)2*", "rev-vdW-DF2": [-3.39, 0.0, 3.6, 3.6, 3.6], "r²SCAN+rVV10": [-3.96, 0.0, 3.6, 3.6, 3.6], "optB88-vdW": [-3.36, 0.0, 3.6, 3.6, 3.6], "RPBE": [-1.46, 0.0, 3.6, 3.6, 3.6]}, {"step": "Ir(Me-amd)(CO)2* → Ir(CH3NC(CH3)NCH2)(CO)2* + H*", "rev-vdW-DF2": [-0.35, 0.47, 6.1, 6.7, 7.1], "r²SCAN+rVV10": [-0.49, 0.4, 6.9, 7.3, 7.6], "optB88-vdW": [-0.21, 0.52, 5.6, 6.3, 6.8], "RPBE": [0.4, 1.27, -2.5, -0.4, 1.1], "bonds_at_the_saddle": "C–H 1.64 Å", "log10_prefactor": 10.8}, {"step": "Ir(CH3NC(CH3)NCH2)(CO)2* → Ir(CO)2* + CH3NC(CH3)NCH2*", "rev-vdW-DF2": [-0.12, 0.28, 9.3, 9.9, 10.2], "r²SCAN+rVV10": [-0.11, 0.29, 9.2, 9.7, 10.1], "optB88-vdW": [-0.2, 0.27, 9.4, 10.0, 10.3], "RPBE": [-0.58, 0.25, 9.6, 10.1, 10.5], "bonds_at_the_saddle": "Ir–C 2.21 Å", "log10_prefactor": 12.3}, {"step": "CH3NC(CH3)NCH2* → CH3NC(CH3)NCH2(g)", "rev-vdW-DF2": [3.32, 3.32, -14.9, -9.0, -4.8], "r²SCAN+rVV10": [3.77, 3.77, -19.8, -13.0, -8.2], "optB88-vdW": [3.23, 3.23, -13.9, -8.1, -4.1], "RPBE": [1.62, 1.62, 3.2, 6.0, 8.0], "log10_prefactor": 20.2}, {"step": "Ir(CO)2* → Ir(CO)* + CO*", "rev-vdW-DF2": [-0.04, 0.29, 9.3, 9.8, 10.2], "r²SCAN+rVV10": [-0.11, 0.22, 10.0, 10.4, 10.7], "optB88-vdW": [-0.03, 0.3, 9.2, 9.7, 10.1], "RPBE": [0.04, 0.43, 7.8, 8.6, 9.2], "bonds_at_the_saddle": "Ir–C 2.98 Å", "log10_prefactor": 12.4}, {"step": "Ir(CO)* → Ir* + CO*", "rev-vdW-DF2": [0.11, 0.48, 7.4, 8.2, 8.8], "r²SCAN+rVV10": [0.08, 0.45, 7.6, 8.4, 9.0], "optB88-vdW": [0.12, 0.52, 6.9, 7.9, 8.5], "RPBE": [0.26, 0.73, 4.7, 6.0, 7.0], "bonds_at_the_saddle": "Ir–C 2.27 Å", "log10_prefactor": 12.4}, {"step": "CO* → CO(g)", "times": "2", "rev-vdW-DF2": [2.18, 2.18, -6.5, -2.7, 0.0], "r²SCAN+rVV10": [2.43, 2.43, -9.2, -4.8, -1.8], "optB88-vdW": [2.13, 2.13, -6.0, -2.3, 0.4], "RPBE": [1.8, 1.8, -2.5, 0.7, 2.9], "log10_prefactor": 16.5}, {"step": "2 H* → H2*", "times": "1/2", "rev-vdW-DF2": [0.96, 1.01, 4.0, 6.0, 7.3], "r²SCAN+rVV10": [1.18, 1.19, 2.2, 4.4, 6.0], "optB88-vdW": [0.88, 0.95, 4.7, 6.5, 7.8], "RPBE": [0.77, 0.93, 4.9, 6.7, 7.9], "bonds_at_the_saddle": "H–H 0.76 Å", "log10_prefactor": 14.9}, {"step": "H2* → H2(g)", "times": "1/2", "rev-vdW-DF2": [0.05, 0.05, 11.1, 11.0, 11.0], "r²SCAN+rVV10": [0.06, 0.06, 11.0, 10.9, 10.9], "optB88-vdW": [0.06, 0.06, 11.0, 10.9, 10.9], "RPBE": [-0.02, 0.0, 11.8, 11.6, 11.5], "log10_prefactor": 11.4}, {"step": "Ir* → Ir(s)", "reaction_energy_eV": {"rev-vdW-DF2": -1.83, "r²SCAN+rVV10": -1.93, "optB88-vdW": -1.73, "RPBE": -1.72}}]}]}, "competing_reactions": {"fastest_steps_of_each_reactant_and_ligand": {"Ir(Me-amd)(CO)2*": [{"step": "Ir(Me-amd)(CO)2* → Ir(Me-amd)(CO)* + CO*", "rev-vdW-DF2": [-0.36, 0.07, 8.9, 9.0, 9.0], "r²SCAN+rVV10": [-0.52, 0.0, 10.0, 9.9, 9.8], "optB88-vdW": [-0.37, 0.14, 8.1, 8.3, 8.4], "RPBE": [0.11, 0.82, 0.9, 2.3, 3.4], "bonds_at_the_saddle": "Ir–C 2.39 Å", "log10_prefactor": 9.5}, {"step": "Ir(Me-amd)(CO)2* → Ir(CO)2* + Me-amd*", "note": "Its top is the highest of several saddles.", "rev-vdW-DF2": [-0.12, 0.31, 7.0, 7.6, 8.0], "r²SCAN+rVV10": [-0.17, 0.24, 7.7, 8.2, 8.5], "optB88-vdW": [-0.16, 0.33, 6.8, 7.4, 7.9], "RPBE": [-0.07, 0.81, 1.7, 3.2, 4.3], "bonds_at_the_saddle": "Ir–N 2.21 Å", "log10_prefactor": 10.3}, {"step": "Ir(Me-amd)(CO)2* → Ir(CH3NC(CH3)NCH2)(CO)2* + H*", "values": "as above"}, {"step": "Ir(Me-amd)(CO)2* → Ir(Me-amd)(CO)2(g)", "rev-vdW-DF2": [3.39, 3.39, -16.7, -10.5, -6.2], "r²SCAN+rVV10": [3.96, 3.96, -22.7, -15.5, -10.4], "optB88-vdW": [3.36, 3.36, -16.3, -10.2, -6.0], "RPBE": [1.46, 1.46, 3.9, 6.5, 8.3], "log10_prefactor": 19.3}], "SiH(CH3)3*": [{"step": "SiH(CH3)3* → Si(CH3)3* + H*, with no saddle by assumption", "note": "Many starts of SiH(CH3)3* fell apart as they relaxed on the learned potential PET-MAD, so the simulation lets it split and rejoin with no saddle, beside any path that has one. DFT didn't test that.", "reaction_energy_eV": {"rev-vdW-DF2": -1.47, "r²SCAN+rVV10": -1.7, "optB88-vdW": -1.39, "RPBE": -1.08}}, {"step": "SiH(CH3)3* → SiH(CH3)3(g)", "rev-vdW-DF2": [0.43, 0.43, 10.6, 11.3, 11.8], "r²SCAN+rVV10": [0.56, 0.56, 9.2, 10.2, 10.8], "optB88-vdW": [0.55, 0.55, 9.4, 10.3, 10.9], "RPBE": [-0.34, 0.0, 13.0, 13.1, 13.1], "log10_prefactor": 15.1}, {"step": "SiH(CH3)3* → Si(CH3)3* + H*", "note": "Its top isn't a converged saddle, but is held where a learned potential's was.", "rev-vdW-DF2": [-1.47, 0.16, 10.6, 10.9, 11.1], "r²SCAN+rVV10": [-1.7, 0.15, 10.6, 10.9, 11.1], "optB88-vdW": [-1.39, 0.17, 10.4, 10.7, 11.0], "RPBE": [-1.08, 0.1, 11.1, 11.3, 11.5], "log10_prefactor": 12.2}], "Me-amd*": [{"step": "Me-amd* → CH3NC(CH3)NCH2* + H*", "rev-vdW-DF2": [-0.35, 0.68, 7.0, 8.0, 8.8], "r²SCAN+rVV10": [-0.44, 0.63, 7.5, 8.5, 9.2], "optB88-vdW": [-0.25, 0.82, 5.5, 6.8, 7.7], "RPBE": [-0.11, 0.92, 4.4, 5.9, 7.0], "bonds_at_the_saddle": "C–H 1.41 Å", "log10_prefactor": 14.0}], "CO*": [{"step": "CO* → CO(g)", "values": "as above"}, {"step": "CO* → C* + O*", "rev-vdW-DF2": [1.25, 3.12, -20.5, -14.8, -10.8], "r²SCAN+rVV10": [1.18, 3.24, -21.8, -15.9, -11.8], "optB88-vdW": [1.36, 3.23, -21.7, -15.8, -11.7], "RPBE": [1.66, 3.49, -24.5, -18.1, -13.6], "bonds_at_the_saddle": "C–O 1.82 Å", "log10_prefactor": 12.6}]}, "the_precursor_alone": {"about": "One dose and purge of the precursor on the clean face at 400 °C, in rev-vdW-DF2's simulation.", "gases_given_off_less_taken_up_per_nm2": {"CO(g)": 350, "Ir(Me-amd)(CO)2(g)": -180, "H2(g)": 150, "CH3NC(CH3)NCH2(g)": 140, "HCN(g)": 39, "CH3CN(g)": 38, "C2H2(g)": 16}, "left_on_each_nm2": {"C*": 3.0, "CH*": 1.3, "C2*": 1.0, "CHC*": 0.31}, "one_of_its_routes": "Ir(Me-amd)(CO)2(g) → Ir(s) + CH3NC(CH3)NCH2(g) + 2 CO(g) + 1/2 H2(g)", "steps": [{"step": "Ir(Me-amd)(CO)2(g) → Ir(Me-amd)(CO)2*", "values": "as above"}, {"step": "Ir(Me-amd)(CO)2* → Ir(Me-amd)(CO)* + CO*", "values": "as above"}, {"step": "Ir(Me-amd)(CO)* → Ir(Me-amd)* + CO*", "rev-vdW-DF2": [0.04, 0.57, 8.9, 9.9, 10.7], "r²SCAN+rVV10": [0.1, 0.67, 7.8, 9.1, 10.0], "optB88-vdW": [0.02, 0.54, 9.3, 10.3, 11.0], "RPBE": [-0.7, 0.0, 13.0, 13.1, 13.1], "bonds_at_the_saddle": "Ir–C 2.47 Å", "log10_prefactor": 15.0}, {"step": "Ir(Me-amd)* → Ir* + Me-amd*", "rev-vdW-DF2": [0.26, 0.58, 4.8, 5.9, 6.6], "r²SCAN+rVV10": [0.22, 0.55, 5.0, 6.0, 6.8], "optB88-vdW": [0.27, 0.55, 5.0, 6.0, 6.8], "RPBE": [0.82, 1.25, -2.4, -0.1, 1.6], "bonds_at_the_saddle": "Ir–N 2.60 Å", "log10_prefactor": 10.9}, {"step": "Me-amd* → CH3NC(CH3)NCH2* + H*", "values": "as above"}, {"step": "CH3NC(CH3)NCH2* → CH3NC(CH3)NCH2(g)", "values": "as above"}, {"step": "CO* → CO(g)", "times": "2", "values": "as above"}, {"step": "2 H* → H2*", "times": "1/2", "values": "as above"}, {"step": "H2* → H2(g)", "times": "1/2", "values": "as above"}, {"step": "Ir* → Ir(s)", "values": "as above"}]}, "by_thermodynamics": {"about": "Each reactant's most favourable overall reaction by itself or with the film, whatever its rate, among the calculated solids and this network's gases, by rev-vdW-DF2's free energy at 300 °C.", "Ir(Me-amd)(CO)2": {"reaction": "Ir(Me-amd)(CO)2(g) → Ir(s) + 11/4 C(s) + CO2(g) + N2(g) + 9/4 CH4(g)", "electronic energy, and free energy at 200, 300 and 400 °C with each gas at 1 bar, in eV": {"rev-vdW-DF2": [-2.71, -4.66, -5.02, -5.37], "r²SCAN+rVV10": [-2.84, -4.79, -5.15, -5.5], "optB88-vdW": [-2.67, -4.62, -4.98, -5.33], "RPBE": [-2.54, -4.49, -4.85, -5.2]}, "agreement": "The functionals agree on the sign at 300 °C, where they differ by up to 0.30 eV, or 6% of its mean size."}, "SiH(CH3)3": {"reaction": "3 Ir(s) + SiH(CH3)3(g) → Ir3Si(s) + 1/2 C(s) + 5/2 CH4(g)", "electronic energy, and free energy at 200, 300 and 400 °C with each gas at 1 bar, in eV": {"rev-vdW-DF2": [-1.83, -2.56, -2.71, -2.85], "r²SCAN+rVV10": [-1.91, -2.64, -2.79, -2.94], "optB88-vdW": [-1.65, -2.38, -2.53, -2.67], "RPBE": [-1.81, -2.54, -2.69, -2.83]}, "agreement": "The functionals agree on the sign at 300 °C, where they differ by up to 0.26 eV, or 10% of its mean size."}}, "decomposition_in_the_gas": {"method": "Single points in Gaussian bases in our DFT code, on PBE0-D3(BJ) structures, for the single steps that a search with the learned potential OrbMol-v2 found likeliest. Saddles have transition-state theory's rates, and bonds that break without one a ceiling, from rejoining at every collision. The rates are for 10 Pa of the vapour in 100 Pa of N2, and are forward ones alone, so less is lost where the products rejoin. Surfaces, chains and routes of several steps aren't counted, and can be far faster. Against 5 measured rates of silanes' and aluminium alkyls' eliminations at high pressure, the rates were off by a mean factor of 18.1 in ωB97M-V, 19.8 in PBE0-D3(BJ) and 86.0 in r²SCAN-D4. As free-energy barriers, in ωB97M-V, 8 differences between them of over 0.2 eV (0.68 on average) were 29% off, and 100% had the right sign. So ωB97M-V missed our pass mark (tenfold, with differences under 50% off and 85% right in sign). No transition metal's rate was checked, nor the slowing at low pressure. These rates aren't in the simulation.", "Ir(Me-amd)(CO)2": {"fastest_at_400_°C": "Ir(Me-amd)(CO)2 → Ir(Me-amd)(CO) + CO", "log10 of a ceiling on the calculated channels' forward rate per second at 200, 300 and 400 °C": {"ωB97M-V": [-10.6, -5.5, -1.9], "PBE0-D3(BJ)": [-13.8, -8.2, -4.2], "r²SCAN-D4": [-14.9, -9.1, -5.0], "ωB97M(2)": [-12.5, -7.1, -3.3], "CCSD(T)": [-11.4, -6.2, -2.5]}}, "SiH(CH3)3": {"fastest_at_400_°C": "SiH(CH3)3 → Si(CH3)2 + CH4", "log10 of the calculated channels' forward rate per second at 200, 300 and 400 °C": {"ωB97M-V": [-21.5, -15.3, -10.8], "PBE0-D3(BJ)": [-20.0, -14.0, -9.5], "r²SCAN-D4": [-19.3, -13.0, -8.4], "ωB97M(2)": [-22.0, -15.7, -11.0], "CCSD(T)": [-21.1, -14.9, -10.3]}}}}, "simulated_growth": {"about": "Simulated every 25 °C. Growth is the metal's atoms a nm² in the last cycle, and counts from 0.15. It's unlimited, as in chemical vapour deposition, if it's over 30 or if a dose of the precursor by itself still deposits over a quarter as much after 200 to 1,900 s of it, on the shared steps, which lack any traps or routes that this cycle's add. That deposit may then still be changing, by tenfold or more. What one reactant deposits otherwise is named at about that share, and etching is a net loss of the metal. Such rates assume an endless supply of gas. Self-limited growth needn't be saturated, since the cycle may clear the residues that stop a reactant by itself. A window is where growth is self-limited, the metal's share of the deposit is within 9 at.% of the film's, the precursor doesn't go on depositing with its residues, and no foreign solid is named. One is named only if it's favoured at the end of every dose (in unlimited growth, of the precursor's), among the elements and the incomplete set of compounds, nearly all binary, that were calculated. The face also has to hold over one atom a nm² of each of its foreign elements, even if only in whole ligands, so a solid may be favoured within a window too. Of several, the one that gains most for each of its atoms is named, though another may be more stable. All four functionals put every checked deposition from a halide, a carbonyl or RuO4 too far uphill, by about half of its enthalpy's mean size, so a lack of growth, or etching, may be false even where they agree.", "doubt": "The precursor's carbon has no sink in the model's main runs, so any that stays shuts the face, and limits the growth by assumption. A lack of deposition by the precursor alone, or a window's upper end, is therefore no sign that it's stable. In the other limit, if its carbon can also become graphite with no barrier, which may be too easy, the precursor alone first goes on depositing at 175 °C in rev-vdW-DF2. Only bare C atoms and chains become graphite, so any other fragments can jam the face, and delay that by over 100 K.", "rev-vdW-DF2": {"outcomes": {"50 to 150 °C": "no growth of Ir, with solid C favoured", "175 °C": "unlimited growth, with solid C favoured", "200 to 225 °C": "no growth of Ir, with solid C favoured", "250 to 650 °C": "unlimited growth, with solid C favoured"}, "°C": [100, 150, 200, 250, 300, 350, 400], "Ir in a cycle": [0.016, 0.058, 0.089, 0.24, 3.4, 30, 170], "Ir from the precursor alone, with no sink for its carbon": [0.025, 0.022, 0.056, 0.21, 2.4, 26, 170], "Ir from the precursor alone, if its residues can form solids, and its carbon graphite, with no barrier": [0.025, 0.026, 0.55, 5.0, 35, 300, 1600], "still_changing_in_the_last_cycle": "125 to 200 °C", "earlier_cycles_that_did_grow_where_the_last_doesn't,_if_ten_or_more": {"200 °C": 69, "225 °C": 22}, "C left in broken ligands by its first dose": [7.5, 12, 14, 8.9, 11, 11, 7.0], "at_150_°C_where_the_cycles_give_no_growth": {"left_on_each_nm2": {"SiCH3*": 6.7, "CHNC(CH3)NC*": 2.8, "CH*": 0.64, "CH3C*": 0.45}, "most_limiting_step": "Ir(Me-amd)(CO)2* → Ir(CH3NC(CH3)NCH2)(CO)2* + H*, in the dose and purge of Ir(Me-amd)(CO)2. Its barrier on the bare face is 0.47 eV. Made ten times faster both ways, it raises the growth a few cycles later from 0.058 to 0.25, the most of 8 tried that pile up no residue. Over the last 20 of 200 more cycles the mean growth is 0.17 with that haste, and 0.054 without."}}, "r²SCAN+rVV10": {"outcomes": {"50 to 250 °C": "no growth of Ir, with solid C favoured", "275 to 650 °C": "unlimited growth, with solid C favoured"}, "°C": [100, 150, 200, 250, 300, 350, 400], "Ir in a cycle": [0, 0.013, 0.13, 0.12, 0.77, 5.5, 28], "Ir from the precursor alone, with no sink for its carbon": [0.0091, 0.0076, 0.072, 0.11, 0.45, 3.7, 28], "Ir from the precursor alone, if its residues can form solids, and its carbon graphite, with no barrier": [0.0091, 0.008, 0.12, 1.4, 6.5, 52, 450], "still_changing_in_the_last_cycle": "225 °C", "earlier_cycles_that_did_grow_where_the_last_doesn't,_if_ten_or_more": {"200 °C": 22, "225 °C": 50, "250 °C": 16}, "C left in broken ligands by its first dose": [8.1, 9.5, 15, 13, 7.8, 12, 8.5], "at_250_°C_where_the_cycles_give_no_growth": {"left_on_each_nm2": {"SiCH3*": 6.7, "CHCNCH*": 4.2, "CH*": 0.28}, "most_limiting_step": "Ir(Me-amd)(CO)2* → Ir(CH3NC(CH3)NCH2)(CO)2* + H*, in the dose and purge of Ir(Me-amd)(CO)2. Its barrier on the bare face is 0.40 eV. Made ten times faster both ways, it raises the growth a few cycles later from 0.12 to 0.44, the most of 17 tried that pile up no residue. Over the last 20 of 200 more cycles the mean growth is 0.44 with that haste, and 0.12 without."}}, "optB88-vdW": {"outcomes": {"50 to 150 °C": "no growth of Ir, with solid C favoured", "175 to 650 °C": "unlimited growth, with solid C favoured"}, "°C": [100, 150, 200, 250, 300, 350, 400], "Ir in a cycle": [0.047, 0.13, 0.48, 1.5, 21, 130, 400], "Ir from the precursor alone, with no sink for its carbon": [0.03, 0.064, 0.26, 1.4, 19, 120, 400], "Ir from the precursor alone, if its residues can form solids, and its carbon graphite, with no barrier": [0.03, 0.079, 0.9, 8.7, 76, 370, 1100], "still_changing_in_the_last_cycle": "100 to 125 and 200 °C", "earlier_cycles_that_did_grow_where_the_last_doesn't,_if_ten_or_more": {"125 °C": 11}, "C left in broken ligands by its first dose": [7.2, 12, 13, 9.6, 10, 10, 5.7], "at_150_°C_where_the_cycles_give_no_growth": {"left_on_each_nm2": {"SiCH3*": 6.7, "CHNC(CH3)NC*": 2.7, "CH3C*": 0.83, "CHCNCH*": 0.3}, "most_limiting_step": "Ir(Me-amd)(CO)2* → Ir(CH3NC(CH3)NCH2)(CO)2* + H*, in the dose and purge of Ir(Me-amd)(CO)2. Its barrier on the bare face is 0.52 eV. Made ten times faster both ways, it raises the growth a few cycles later from 0.13 to 0.52, the most of 8 tried that pile up no residue. Over the last 20 of 200 more cycles the mean growth is 0.37 with that haste, and 0.12 without."}}, "RPBE": {"outcomes": {"50 to 650 °C": "no growth of Ir, with solid C favoured"}, "°C": [100, 150, 200, 250, 300, 350, 400], "Ir in a cycle": [0, 0, 0, 0, 0, 0, 0], "Ir from the precursor alone, with no sink for its carbon": [0, 0.019, 0.15, 0.12, 0.051, 0.049, 0.048], "Ir from the precursor alone, if its residues can form solids, and its carbon graphite, with no barrier": [0, 0.019, 0.22, 0.42, 1.0, 0.14, 0.14], "C left in broken ligands by its first dose": [0.17, 0.79, 1.4, 1.4, 1.7, 1.2, 0.97], "at_400_°C_where_the_cycles_give_no_growth": {"left_on_each_nm2": {"Si*": 8.8, "C*": 3.9}, "most_limiting_step": "Ir(Me-amd)(CO)2* → Ir(CO)2* + Me-amd*, in the dose and purge of Ir(Me-amd)(CO)2. Its barrier on the bare face is 0.81 eV. Made ten times faster both ways, it raises the growth a few cycles later from 5.9e-06 to 5.3e-05, the most of 20 tried that pile up no residue. Over the last 20 of 200 more cycles the mean growth is 5.4e-05 with that haste, and 5.9e-06 without."}}, "rev-vdW-DF2, if every adsorbate crowds every other": {"50 to 375 °C": "no growth of Ir, with solid C favoured", "400 to 650 °C": "no growth of Ir, with solid IrSi favoured"}}, "one_simulated_cycle": {"about": "Cycle 100 of rev-vdW-DF2's simulation at 175 °C, on each nm². Only the largest amounts are given.", "doses": [{"dose": "Ir(Me-amd)(CO)2", "gases_given_off_less_taken_up": {"CO(g)": 0.39, "Ir(Me-amd)(CO)2(g)": -0.19, "CH3NC(CH3)NCH2(g)": 0.18, "H2(g)": 0.12, "CH3CN(g)": 0.0076, "HCN(g)": 0.005}, "left_after_its_purge": {"SiCH3*": 6.7, "CHNC(CH3)NC*": 1.9, "CHCNCH*": 1.9, "CNH*": 0.063}}, {"dose": "SiH(CH3)3", "gases_given_off_less_taken_up": {"CH3CN(g)": 0.017, "HCN(g)": 0.0078, "H2(g)": 0.0055}, "left_after_its_purge": {"SiCH3*": 6.7, "CHCNCH*": 1.9, "CHNC(CH3)NC*": 1.9, "CNH*": 0.057}}]}, "simulated_window_up_to_400_°C": {"rev-vdW-DF2": "none", "r²SCAN+rVV10": "none", "optB88-vdW": "none", "RPBE": "none", "agreement": "No functional has one.", "rev-vdW-DF2, if every adsorbate crowds every other": "none"}}